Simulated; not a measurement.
{"series": "elimination from an adsorbed fragment, as the site's atoms change (reaction: SiCl₃* + H* → SiCl₂* + HCl(g); crystal: Si; face: (001)-2×1; cover of the other sites: H; site: neighbouring atoms of two dimers in one row)", "what_changes": "the site's atoms", "about": "These values are gathered from the members' own records, and the series may have further members that aren't given here. A pair of members is compared in the methods that have both. The methods disagree on it if two put it in opposite orders, each by more than any stated margin, and it's otherwise too close to tell if one is within that margin. Signs are counted likewise. A percentage is null where the mean size is within the margin. Agreement between methods doesn't show that they're right.", "quantities": [{"quantity": "the reaction energy, in eV", "methods_and_checks": [{"for": ["at neighbouring atoms of two dimers in one row (Ge–SiCl₃ and Ge–H)"], "about": "Plane-wave PAW DFT on slabs in the DFT code, with no zero-point terms. A learned potential proposed the structures, r²SCAN+rVV10 converged them, and any other method is a single point on those. This sort of step hasn't been checked against measurements. Where 17 of our saddles' energies from the gas were set against experiments, mostly for small molecules on silicon and metals, r²SCAN+rVV10 was off by 0.38 eV on average (70% of their mean size), and too low in 16. On the same structures the error was 0.30 eV (55%) in rev-vdW-DF2, 0.28 eV (51%) in RPBE. RPBE has no dispersion term, so can put a state that dispersion binds, as it does a large adsorbed molecule, far too high. The methods' agreement is therefore also counted without it. A value “on a cluster” is a hybrid's on the slab, corrected to the named method on a cluster that is cut from it, and so isn't independent of that hybrid's."}, {"for": ["at neighbouring atoms of two dimers in one row (Si–SiCl₃ and Si–H)"], "about": "Plane-wave PAW DFT on slabs in the DFT code, with no zero-point terms. A learned potential proposed the structures, r²SCAN+rVV10 converged them, and any other method is a single point on those. This sort of step hasn't been checked against measurements. Where 17 of our saddles' energies from the gas were set against experiments, mostly for small molecules on silicon and metals, r²SCAN+rVV10 was off by 0.38 eV on average (70% of their mean size), and too low in 16. On the same structures the error was 0.30 eV (55%) in rev-vdW-DF2, 0.28 eV (51%) in RPBE. RPBE has no dispersion term, so can put a state that dispersion binds, as it does a large adsorbed molecule, far too high. The methods' agreement is therefore also counted without it."}], "members": [{"member": "at neighbouring atoms of two dimers in one row (Ge–SiCl₃ and Ge–H)", "r²SCAN+rVV10": 1.9, "CCSD(T) on a cluster": 1.96, "HSE06-D3(BJ)": 1.89, "rev-vdW-DF2": 1.69, "RPBE": 1.31, "ωB97M-V on a cluster": 2.03}, {"member": "at neighbouring atoms of two dimers in one row (Si–SiCl₃ and Si–H)", "note": "Its own record lists a doubt. Its largest rise ends at a product far above its lowest.", "r²SCAN+rVV10": 2.11, "HSE06-D3(BJ)": 2.1, "rev-vdW-DF2": 1.94, "RPBE": 1.54}], "agreement": {"margin": 0.03, "all methods but CCSD(T) on a cluster and RPBE and ωB97M-V on a cluster": {"on_each_member's_sign": {"agree": 2, "disagree": 0}, "on_each_pair's_order": {"agree": 1, "disagree": 0}}, "all methods": {"on_each_member's_sign": {"agree": 2, "disagree": 0}, "on_each_pair's_order": {"agree": 1, "disagree": 0}}, "HSE06-D3(BJ) against r²SCAN+rVV10": {"on_each_member's_sign": {"agree": 2, "disagree": 0}, "on_each_pair's_order": {"agree": 1, "disagree": 0}, "mean_difference": -0.01, "mean_absolute_difference_as_percent_of_the_mean_size": 0.5, "mean_absolute_difference_in_changes_between_members_as_percent_of_their_mean_size": 0.0}, "rev-vdW-DF2 against r²SCAN+rVV10": {"on_each_member's_sign": {"agree": 2, "disagree": 0}, "on_each_pair's_order": {"agree": 1, "disagree": 0}, "mean_difference": -0.19, "mean_absolute_difference_as_percent_of_the_mean_size": 9.5, "mean_absolute_difference_in_changes_between_members_as_percent_of_their_mean_size": 19.0}, "RPBE against r²SCAN+rVV10": {"on_each_member's_sign": {"agree": 2, "disagree": 0}, "on_each_pair's_order": {"agree": 1, "disagree": 0}, "mean_difference": -0.58, "mean_absolute_difference_as_percent_of_the_mean_size": 28.9, "mean_absolute_difference_in_changes_between_members_as_percent_of_their_mean_size": 9.5}}}]}